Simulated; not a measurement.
{"formula": "RuSi", "space_group": "Immm", "property": "electron–phonon coupling and superconductivity", "method": {"name": "Harmonic phonons and their coupling to the electrons by linear response in r²SCAN, without spin–orbit coupling, and then the isotropic Eliashberg equations, with an assumed μ* of 0.13, the conventional value (arXiv:cond-mat/9604124), which we take at the phonons' root mean square energy", "program": "dft", "known_error": "In our tests on 39 superconductors it gave 0.3 to 5.5 times the measured transition temperature, and typically 1.3 times, on 20 its λ was typically 1.5 times the value inferred from experiment, and a few metals that hardly superconduct, or don't, got transitions of up to 12 K."}, "notes": ["The mesh of phonons stands for a supercell 12 Å wide. The electrons' smearing of 0.4 eV, with which the phonons were calculated, can hide a weak charge-density wave. For the sums over the Fermi surface, the phonons and their coupling were interpolated onto a much denser mesh.", "A transition temperature of zero means that none was found down to 0.1 K."], "structure": {"cell": {"a": 2.939, "b": 4.988, "c": 7.247}, "sites": [["Ru", "4i", 0, 0, 0.2909], ["Si", "4g", 0, 0.2436, 0]], "relaxed_in": "r²SCAN", "starting_structure": "a calculated one from the Alexandria database"}, "values": {"electron_phonon_coupling_lambda": 0.3, "lambda_by_the_element_that_moves": {"Ru": 0.25, "Si": 0.05}, "three_lowest_branches_share_of_lambda_percent": 49, "most_strongly_coupled_share_of_the_zone_that_gives_half_of_lambda_percent": 40, "superconducting_temperature_K": 0.0, "superconducting_temperature_at_other_mu_star_K": {"0.10": 0.14, "0.16": 0}, "superconducting_temperature_anisotropic_K": 0.0, "sommerfeld_coefficient_with_phonon_enhancement_mJ_per_K2_per_mol_of_formula_units": 2.2, "states_of_both_spins_at_fermi_level_per_eV_per_atom": 0.36, "plasma_energy_eV": 4.2, "root_mean_square_fermi_speed_1e6_m_per_s": 0.49, "coupling_weighted_logarithmic_mean_phonon_energy_meV": 23, "coupling_weighted_root_mean_square_phonon_energy_meV": 26, "lambda_times_mean_square_phonon_energy_meV2": 210, "phonon_energy_below_which_half_of_lambda_lies_meV": 22, "highest_phonon_energy_meV": 67}, "ground_state": {"method": "r²SCAN", "program": "dft", "energy_above_hull_meV_per_atom": 45, "magnetic_order": "none"}, "notes_on_the_results": {"notes": ["With an eighth of the points on the mesh for the Fermi surface, λ comes out within 1%. The full mesh's density of states is within 3% of the converged one. The phonons' own mesh wasn't refined.", "The remaining notes are on the crystal's structure and ground state.", "The crystal lies 45 meV per atom above another structure of this formula, one from the Materials Project in space group P2_13."]}, "run_times": {"this_property": ["r²SCAN single point (4 atoms, 192 k-points): 3 s on 4 vCPUs (AMD EPYC).", "r²SCAN relaxation (4 atoms, 675 k-points, 3 steps): 6 s on 4 vCPUs (AMD EPYC).", "r²SCAN relaxation (4 atoms, 4,320 k-points, 3 steps): 10 s on 16 vCPUs (AMD EPYC).", "r²SCAN DFPT electron–phonon coupling with its ground state, Boltzmann resistivity and Eliashberg equations (4 atoms, 864 k-points, 32-point q-mesh, 10,976-point fine k- and q-mesh): 4.9 min on 60 vCPUs (Intel Xeon).", "Together these used 4.9 vCPU-hours."]}}